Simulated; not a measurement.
{"formula": "Sc7Hf2", "space_group": "P-31m", "property": "plasma frequency and Fermi velocity", "method": {"name": "r²SCAN", "program": "The DFT code and BoltzTraP2 26.3.1", "known_error": "In our tests on 28 metals, its plasma frequencies missed the measured ones by 13% in the median and were mostly too high, most of all in the magnets Fe and FeSn, at 1.7 and 2.6 times the measured."}, "notes": ["BoltzTraP2 interpolated the bands from 131 irreducible k-points. The sums over the Fermi surface are at 300 K, without spin–orbit coupling. The plasma frequency is Drude's, unscreened. All electrons are taken to have one mean free path λ, which isn't calculated. Correlations that make electrons heavier are left out.", "These are the figures of the magnetic order that is given, and can change much with that order."], "caution": "The crystal's structure or ground state is in some doubt; see the notes after the results.", "values": {"plasma_frequency_eV": 2.05, "rms_fermi_velocity_1e5_m_per_s": 1.9, "resistivity_times_mean_free_path_1e-16_ohm_m2": 24.0, "lowest_plasma_frequency_eV": 1.75, "highest_plasma_frequency_eV": 2.18, "resistivity_times_mean_free_path_along_best_axis_1e-16_ohm_m2": 21.4, "resistivity_times_mean_free_path_along_worst_axis_1e-16_ohm_m2": 31.8}, "structure": {"cell": {"a": 5.59, "c": 8.043}, "sites": [["Sc", "1a", 0, 0, 0], ["Sc", "6k", 0.3351, 0, 0.3228], ["Hf", "2c", "1/3", "2/3", 0]], "relaxed_in": "r²SCAN", "starting_structure": "a calculated one from the Alexandria database"}, "ground_state": {"method": "r²SCAN", "program": "dft", "energy_above_hull_meV_per_atom": 89, "magnetic_order": "antiferromagnetic"}, "notes_on_the_results": {"notes": ["The plasma frequency is 2.18 eV in the ab plane and 1.75 along c, with a root mean square of 2.05. On their own k-mesh, these sums have 1.08 states per eV and atom at the Fermi level.", "The resistivity times λ is 21.4 × 10⁻¹⁶ Ω m² in the ab plane and 31.8 along c, with a harmonic mean of 24.0.", "The remaining notes are on the crystal's structure and ground state.", "DFT often gives a metal weak moments that the real one lacks, so this one's may not be real."]}, "run_times": {"this_property": ["r²SCAN single point with band energies, 3 runs (9 atoms, 486 k-points, spin-polarised): from 46 s (bands at 50 k-points) to 73 s (bands at 320 k-points) on 16 vCPUs (AMD EPYC), summing to 3.0 min.", "BoltzTraP2, band interpolation and Boltzmann transport, 2 runs (9 atoms, 16 bands): 4 s (131 irreducible k-points) and 5 s (50 irreducible k-points) on 4 vCPUs (AMD EPYC).", "Together these used 49 vCPU-minutes."]}}